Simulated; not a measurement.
{"formula": "Ta4Co5As5", "space_group": "I-4", "property": "Seebeck coefficient against doping and temperature", "of": {"carriers": "holes"}, "method": {"name": "Boltzmann equation at a constant relaxation time, on HSE06's bands with spin–orbit coupling, as our own script fitted them to its levels and r²SCAN's", "program": "The DFT code and BoltzTraP2 26.3.1", "known_error": "In our only tests with gaps over 1 eV in r²SCAN, on three oxides and TiCoSb, whose gaps reach 2.2 eV, it fell short of all 14 measured coefficients, typically by a third."}, "notes": ["BoltzTraP2 interpolated the bands from 282 k-points that symmetry leaves distinct, and misses further points near the edges by about 2 meV.", "Each mass is that of one parabolic band with as many holes and the same conductivity or Seebeck coefficient.", "The values without an axis are for grains of all orientations side by side.", "While one sign of carrier conducts, the coefficient depends on how the relaxation time changes with energy, and not on its length. The second set of values has scattering in proportion to the density of states, which in doped crystals missed measurements by more, nearly always falling short, and sometimes had the wrong sign.", "Doping only moves the Fermi level in the static crystal's bands, which is crude at 10²¹ per cm³. Phonon drag and polarons are left out, and whether the crystal can be so doped or so heated isn't calculated.", "The remaining notes are on the crystal's structure and ground state.", "The gap in r²SCAN is typically 20 to 30% too narrow, by our tests."], "caution": "Some of these results are doubtful; see the notes after them.", "structure": {"cell": {"a": 8.854, "c": 5.656}, "sites": [["Ta", "8g", 0.0979, 0.2003, 0.2517], ["Co", "2a", 0, 0, 0], ["Co", "8g", 0.1061, 0.7095, 0.4876], ["As", "2c", 0, 0.5, 0.25], ["As", "8g", 0.0946, 0.2124, 0.7512]], "relaxed_in": "r²SCAN", "starting_structure": "a calculated one from the Open Quantum Materials Database"}, "values": {"net_doping_per_cm3": [1e+18, 1e+19, 1e+20, 1e+21], "seebeck_coefficient_microvolt_per_K": {"300 K": [744, 546, 349, 165], "600 K": [815, 617, 418, 222], "900 K": [845, 650, 451, 253]}, "seebeck_coefficient_with_scattering_by_density_of_states_microvolt_per_K": {"300 K": [649, 451, 258, 96], "600 K": [764, 566, 368, 180], "900 K": [815, 626, 428, 235]}, "seebeck_coefficient_by_axis_microvolt_per_K": {"a": {"300 K": [738, 540, 344, 158], "600 K": [810, 612, 414, 217], "900 K": [839, 644, 446, 247]}, "c": {"300 K": [749, 551, 355, 171], "600 K": [819, 621, 423, 226], "900 K": [851, 655, 456, 258]}}, "conductivity_over_relaxation_time_1e18_per_ohm_m_s": {"300 K": [0.0079, 0.079, 0.78, 6.6], "600 K": [0.0047, 0.047, 0.46, 4.3], "900 K": [0.0033, 0.033, 0.33, 3.1]}, "conductivity_over_relaxation_time_by_axis_1e18_per_ohm_m_s": {"a": {"300 K": [0.0061, 0.061, 0.6, 5.0], "600 K": [0.0035, 0.035, 0.34, 3.1], "900 K": [0.0024, 0.024, 0.24, 2.3]}, "c": {"300 K": [0.012, 0.12, 1.1, 9.7], "600 K": [0.0071, 0.071, 0.7, 6.5], "900 K": [0.0052, 0.052, 0.52, 4.9]}}, "undoped_seebeck_coefficient_microvolt_per_K": {"900 K": -770}, "undoped_seebeck_coefficient_with_scattering_by_density_of_states_microvolt_per_K": {"900 K": -978}, "undoped_seebeck_coefficient_by_axis_microvolt_per_K": {"a": {"900 K": -830}, "c": {"900 K": -687}}, "undoped_conductivity_over_relaxation_time_1e18_per_ohm_m_s": {"900 K": 0.00036}, "undoped_conductivity_over_relaxation_time_by_axis_1e18_per_ohm_m_s": {"a": {"900 K": 0.00032}, "c": {"900 K": 0.00045}}, "undoped_carriers_of_each_sign_per_cm3": {"900 K": 1.7e+16}, "fermi_level_below_the_valence_band_top_eV": {"300 K": [-0.16, -0.1, -0.04, 0.03], "600 K": [-0.39, -0.27, -0.15, -0.03], "900 K": [-0.64, -0.46, -0.28, -0.09]}, "conductivity_mass_in_electron_masses": {"300 K": [3.5, 3.6, 3.6, 4.3], "600 K": [6.0, 6.0, 6.1, 6.6], "900 K": [8.4, 8.4, 8.5, 9.0]}, "seebeck_mass_in_electron_masses": {"300 K": [6.9, 7.0, 7.0, 7.0], "600 K": [6.0, 6.0, 6.0, 5.8], "900 K": [5.2, 5.2, 5.2, 5.0]}, "highest_power_factor_over_relaxation_time_1e10_W_per_m_K2_s": {"300 K": 18, "600 K": 21, "900 K": 20}, "doping_at_that_power_factor_per_cm3": {"300 K": 8e+20, "600 K": 1e+21, "900 K": 1e+21}, "seebeck_coefficient_at_that_power_factor_microvolt_per_K": {"300 K": 179, "600 K": 222, "900 K": 253}, "gap_of_these_bands_eV": 1.81}, "ground_state": {"method": "r²SCAN", "program": "dft", "energy_above_hull_meV_per_atom": 0, "magnetic_order": "none"}, "notes_on_the_results": {"notes": ["The bands are r²SCAN's, corrected by a fit to HSE06's own levels at 48 k-points. Near the edges the fit misses a point that is left out of it by about 9 meV, on average.", "The bands have a gap of 1.81 eV, against a gap of 1.34 eV in r²SCAN with spin–orbit coupling.", "Within 0.3 eV of their top, the valence bands have maxima at a point near k = (0.57, 0.05, 0.45) (8 valleys, in one spin–orbit branch), at the zone-boundary point k = (0.5, 0, 0.5) (4 valleys, in one spin–orbit branch, 0.02 eV lower), at Γ (one valley, 0.04 eV lower), at a point near k = (0.57, 0.21, 0.43) (8 valleys, in one spin–orbit branch, 0.06 eV lower) and further off at other points. Here k is in the reciprocal axes of the conventional cell. Near the valence band's top the fit misses one of HSE06's own levels by 38 meV, so a valley there may be only the fit's, and the holes' masses and coefficients may be well off. Valleys with a barrier of under 15 meV between them count as one. Where the coupling parts the spins, a valley that is named for a point may lie beside it.", "The undoped values hang on the gap, and the coefficient above all on the assumption that electrons and holes have the same relaxation time. At 900 K they hold only for a perfect crystal, since a real one's defects can outnumber so few carriers. At 900 K the coefficient can be tens of μV/K off, since the sums count no state over 18 kT from the Fermi level. At 300 and 600 K the gap is too wide for the sums to give them.", "The highest power factor is sought among the dopings of 10¹⁷ to 10²¹ per cm³ that give the coefficient the carriers' own sign, and leave the Fermi level within 0.5 eV of the gap. At 600 and 900 K it is still rising at one of those limits."]}, "run_times": {"this_property": ["r²SCAN+SOC single point with band energies, 8 runs (14 atoms, 45 k-points): from 10 s (bands at 6 k-points) to 84 s (bands at 59 k-points) on 16 vCPUs, summing to 7.0 min.", "Gaussian-process model of a hybrid's correction to the bands, 4 runs: 2 to 4 s each on 4 vCPUs (Intel Xeon), summing to 12 s.", "HSE06+SOC single point with band energies, 7 runs (14 atoms, 3×3×3 k-mesh, bands at 6 k-points, light settings): 93 s to 4.1 min each on 32 vCPUs, summing to 17 min.", "BoltzTraP2, band interpolation and Boltzmann transport (14 atoms, 40 bands, 282 irreducible k-points): 9 s on 4 vCPUs (Intel Xeon).", "BoltzTraP2, band interpolation and search for valleys (14 atoms, 40 bands, 282 irreducible k-points): 4 s on 4 vCPUs (Intel Xeon).", "Together these used 11 vCPU-hours."]}}